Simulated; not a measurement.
{"formula": "CdP2", "space_group": "P4_32_12", "property": "point defect", "of": {"defect": "interstitial H"}, "method": {"name": "HSE06 supercell at one k-point, with the atoms held where r²SCAN left them after a search in PBEsol, and corrected for its size", "program": "VASP 6.6.1, with our DFT code for the band gap and the permittivities, and pydefect 0.10.1 for the correction", "known_error": "This sort of defect wasn't checked systematically, but donors' levels deeper than 0.1 eV were 0.3 eV from measured ones on average, and anion vacancies' 0.5 eV."}, "notes": ["Charges from +1 to −1 were calculated, in a supercell of 96 atoms whose images lie 10.6 Å apart. There, at one mean-value k-point, away from Γ, VASP relaxed 14 defect structures with PBEsol, and then, with r²SCAN, the best at each charge that the defect held. A relaxation stops, often at its first step in the second functional, once it is predicted to gain under 4 meV more in the first or 8 meV in the second, and that gain is counted. One that runs out of steps may have up to 50 meV left. The size correction (after Kumagai and Oba) uses a static permittivity of 10.4 to 10.8 by axis.", "Only its likeliest places were calculated, so a lower one may have been missed. Only the nearest neighbours are listed, so longer bonds may be left out.", "The remaining notes are on the crystal's structure and ground state.", "The gap in r²SCAN is typically 20 to 30% too narrow, by our tests."], "values": {"host_band_gap_eV": 2.14, "stable_charges": [1, -1], "transition_levels": [{"charges": "+1/-1", "above_valence_band_eV": 1.49, "below_conduction_band_eV": 0.65}]}, "structure": {"cell": {"a": 5.317, "c": 19.838}, "sites": [["Cd", "8b", 0.1264, 0.3477, 0.2016], ["P", "8b", 0.0202, 0.0231, 0.626], ["P", "8b", 0.1925, 0.7147, 0.4348]], "relaxed_in": "r²SCAN", "starting_structure": "a calculated one from the Materials Project"}, "ground_state": {"method": "r²SCAN", "program": "our DFT code", "energy_above_hull_meV_per_atom": 0, "magnetic_order": "none"}, "notes_on_the_results": {"notes": ["VASP then ran HSE06 on three of the defect's structures and on the perfect cell, with the atoms held. Those are the states that were stable in r²SCAN or might become so, and the hybrid hasn't tested any other charge. The valence-band top is the perfect cell's highest level, moved by r²SCAN's step from its k-point to the true top, and the gap of 2.1 eV is HSE06's by our DFT code.", "As the Fermi level rises through the gap, the defect's charge goes from +1 to −1. (+1/−1) lies 1.49 eV above the valence-band top and 0.65 eV below the conduction-band bottom. It takes more than one electron at once (negative U), and there the charge 0 lies 0.47 eV higher.", "Counting from the valence-band top, the study from r²SCAN's energies, in the same gap, has (+1/−1) at 1.44 eV.", "At a charge of +1, it has 1 P at 1.43 Å. At a charge of −1, it has 1 P at 1.44 Å, and one P atom has moved 0.9 Å towards it."]}, "run_times": {"this_property": ["Our DFT code, r²SCAN single point (24 atoms, 18 k-points): 18 s on 4 vCPUs (AMD EPYC).", "Our DFT code, HSE06 single point with band energies (24 atoms, 18 k-points, bands at 4 k-points): 2.9 min on 16 vCPUs (AMD EPYC).", "Our DFT code, r²SCAN single point with band energies (24 atoms, 36 k-points, bands at 4 k-points): 22 s on 4 vCPUs (AMD EPYC).", "Our DFT code, r²SCAN DFPT Γ-point phonons, permittivity and Born charges with their ground state (24 atoms, 32 k-points, further k-points of its own for the field's response): 2.2 min on 16 vCPUs (AMD EPYC).", "pydefect, finite-size charge corrections, 16 runs: 2 to 3 s each on 4 vCPUs (AMD EPYC), summing to 45 s.", "Its runs, timed or not, include those on the perfect crystal, and the semilocal search for the defect's structures."]}}